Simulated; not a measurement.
{"formula": "Ag2HgGeTe4", "space_group": "I-42m", "property": "optical response and colour of a metal", "method": {"name": "r²SCAN+rVV10", "program": "dft", "known_error": "In our tests on 21 metals, its reflectance near 633 nm missed the measured one by 4 percentage points in the median, but by 19 to 28 in copper, TiN and AuAl₂, and in an earlier test by 38 in VN."}, "notes": ["The spectrum is that of independent particles, without local fields or spin–orbit coupling. The free electrons' damping isn't calculated, but taken as 0.1 eV. The transitions between bands are smeared by 0.1 eV, and their lifetimes, which would smooth peaks and dips, are left out.", "A reflectance is a flat surface's at normal incidence, and the colour is that of its mirror reflection in daylight. They and ε are means over polarisations. The film is free-standing and has that mean ε, and the sunlight is AM1.5G. The sphere is far smaller than the wavelength, and a value for a range is a mean over photon energy. The dip is the lowest clear local minimum from 390 to 750 nm, and its place is only rough.", "r²SCAN+rVV10 puts the filled d bands of Ag too high, so any transitions from them begin too low, in a true metal by some tenths of an eV.", "The remaining notes are on the crystal's structure and ground state.", "r²SCAN+rVV10 puts Cu's and Ag's filled d levels too high, so such a compound's gap is typically 0.6 to 1.1 eV too narrow, and can close."], "caution": "Some of these results are doubtful; see the notes after them.", "values": {"unscreened_plasma_energy_of_free_electrons_eV": null, "polarisation_of_plasmon_and_onset": "none, as they are those of the mean ε", "lowest_plasmon_eV": null, "interband_onset_eV": null, "reflectance_percent": {"450 nm": 31, "550 nm": 29, "633 nm": 29, "650 nm": 30}, "permittivity_at_633_nm": {"ε1": 7.0, "ε2": 6.4}, "dip_in_reflectance": {"wavelength_nm": 580, "reflectance_percent": 28}, "interband_ε2": {"0.5 eV": 4.5, "0.75 eV": 5.6, "1 eV": 8.5, "1.25 eV": 9.8, "1.5 eV": 8.7, "2 eV": 6.1, "3 eV": 7.8, "5 eV": 9.2}, "colour_CIELAB": {"L*": 61, "a*": 0, "b*": -3, "C*": 3}, "sunlight_absorbed_by_an_opaque_piece_percent": 66, "daylight_through_a_10_nm_film_percent": 53, "width_of_hyperbolic_range_eV": 0.0, "absorption_of_a_small_sphere_in_water_um2_per_um3": {"400 to 700 nm": 9.1, "700 to 1350 nm": 4.9}, "mean_interband_ε2_from_800_to_2500_nm": 7.7}, "structure": {"cell": {"a": 6.333, "c": 12.622}, "sites": [["Ag", "4d", 0, 0.5, 0.25], ["Hg", "2a", 0, 0, 0], ["Ge", "2b", 0, 0, 0.5], ["Te", "8i", 0.2333, 0.2333, 0.3751]], "relaxed_in": "r²SCAN+rVV10", "starting_structure": "a calculated one from the Alexandria database"}, "ground_state": {"method": "r²SCAN+rVV10", "program": "dft", "energy_above_hull_meV_per_atom": 12, "magnetic_order": "none"}, "notes_on_the_results": {"notes": ["In this method it is a semimetal, whose few free carriers depend on how the Fermi level is smeared. Their plasma energy comes out about 0.2 eV, which is too rough to count as a value, and the plasmon gets none either.", "Up to 8 eV, the mean ε₂ of the transitions between bands has local peaks of 9.7 at 1.2 eV, 12 at 3.3 eV, 10 at 4.2 eV and 9.1 at 5.0 eV. It is already over 1 at 0.3 eV, the lowest energy that is looked at, so no onset is given.", "At 633 nm, depending on the polarisation, it reflects 31% across c and 26% along c, a contrast of 4 points by the unrounded values.", "Between 0.5 and 5 eV, a small sphere of it in water absorbs with its most prominent peak at 3.72 eV, where its cross-section for each volume is 30 μm² per μm³ and ε is 2.7 + 8.4i for the polarisation that absorbs most. By 5 eV that cross-section has risen further, to 42. The sphere's plasmon needs ε₁ near −3.5 and a small ε₂.", "From 5.08 eV to 5.20 eV, ε₁ is negative for one polarisation and positive for another. But to count as hyperbolic it has to be larger in size than ε₂ in both, and no such range is 0.05 eV wide. Within that stretch it comes nearest at 5.12 eV, where ε is 2.2 + 9.1i across c and −0.17 + 8.5i along c."]}, "run_times": {"this_property": ["r²SCAN+rVV10 single point with independent-particle optics (8 atoms, 245 k-points, 69 empty bands): 46 min on 4 vCPUs (AMD EPYC)."]}}